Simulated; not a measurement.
{"formula": "Mg2ZrRh4Ge", "space_group": "P4/mmm", "property": "optical response and colour of a metal", "method": {"name": "r²SCAN", "program": "dft", "known_error": "In our tests on 21 metals, its reflectance near 633 nm missed the measured one by 4 percentage points in the median, but by 19 to 28 in copper, TiN and AuAl₂, and in an earlier test by 38 in VN."}, "notes": ["The spectrum is that of independent particles, without local fields or spin–orbit coupling. The free electrons' damping isn't calculated, but taken as 0.1 eV. The transitions between bands are smeared by 0.1 eV, and their lifetimes, which would smooth peaks and dips, are left out.", "A reflectance is a flat surface's at normal incidence, and the colour is that of its mirror reflection in daylight. They and ε are means over polarisations. The film is free-standing and has that mean ε, and the sunlight is AM1.5G. The sphere is far smaller than the wavelength, and a value for a range is a mean over photon energy. The dip is the lowest clear local minimum from 390 to 750 nm, and its place is only rough.", "The lowest plasmon is taken as the first energy at which ε₁ rises through zero with an ε₂ under 2, or under 5 if that zero is sharp. The strongest peak of energy loss can lie far higher. Over 8 eV ε₁ often grazes zero, so the plasmon can be many eV wide, and another zero could have counted. Its energy hasn't been tested against measurement."], "values": {"unscreened_plasma_energy_of_free_electrons_eV": 3.37, "least_unscreened_plasma_energy_over_polarisations_eV": 3.26, "polarisation_of_plasmon_and_onset": "none, as they are those of the mean ε", "lowest_plasmon_eV": 16.2, "interband_onset_eV": null, "reflectance_percent": {"450 nm": 51, "550 nm": 53, "633 nm": 53, "650 nm": 51}, "permittivity_at_633_nm": {"ε1": 7.4, "ε2": 24}, "dip_in_reflectance": {"wavelength_nm": 690, "reflectance_percent": 50}, "interband_ε2": {"0.5 eV": 37, "0.75 eV": 31, "1 eV": 28, "1.25 eV": 24, "1.5 eV": 24, "2 eV": 24, "3 eV": 14, "5 eV": 12}, "colour_CIELAB": {"L*": 78, "a*": 0, "b*": 3, "C*": 3}, "sunlight_absorbed_by_an_opaque_piece_percent": 47, "daylight_through_a_10_nm_film_percent": 21, "width_of_hyperbolic_range_eV": 0.0, "absorption_of_a_small_sphere_in_water_um2_per_um3": {"400 to 700 nm": 13, "700 to 1350 nm": 4.9}, "mean_interband_ε2_from_800_to_2500_nm": 28}, "structure": {"cell": {"a": 4.329, "c": 6.39}, "sites": [["Mg", "1a", 0, 0, 0], ["Mg", "1d", 0.5, 0.5, 0.5], ["Zr", "1b", 0, 0, 0.5], ["Rh", "4i", 0, 0.5, 0.2357], ["Ge", "1c", 0.5, 0.5, 0]], "relaxed_in": "r²SCAN", "starting_structure": "a calculated one from the Open Quantum Materials Database"}, "ground_state": {"method": "r²SCAN", "program": "dft", "energy_above_hull_meV_per_atom": 12, "magnetic_order": "none"}, "notes_on_the_results": {"notes": ["The free electrons' plasma energy is 3.37 eV (3.3 across c and 3.6 along c). The mean ε₁ first rises through zero at 0.61 eV, but with an ε₂ of 34 that is too damped to count as a plasmon. The lowest zero that is sharp, or has little loss, is the plasmon at 16.20 eV.", "Up to 8 eV, the mean ε₂ of the transitions between bands has a local peak of 45 at 0.4 eV. It is already over 1 at 0.3 eV, the lowest energy that is looked at, so no onset is given. A clear window, in which it stays under 1 just above the plasmon, is looked for only where the plasmon lies under 5 eV.", "At 633 nm, by axis, ε is 5.5 + 28i across c and 11 + 16i along c. Depending on the polarisation, it reflects 56% across c and 45% along c, a contrast of 11 points.", "The absorption of a small sphere of it in water has no strong, clear peak between 0.5 and 5 eV, but rises to 43 μm² per μm³ by 5 eV. The sphere's plasmon needs ε₁ near −3.5 and a small ε₂.", "From 2.51 eV to 3.05 eV, ε₁ is negative for one polarisation and positive for another, and that is the widest of several such stretches. But to count as hyperbolic it has to be larger in size than ε₂ in both, and no such range is 0.05 eV wide. Within that stretch it comes nearest at 2.73 eV, where ε is 1.2 + 18i across c and −1.2 + 17i along c."]}, "run_times": {"this_property": ["r²SCAN single point with independent-particle optics (8 atoms, 490 k-points, 245-point k-mesh for the optics, 120 bands, k·p interpolation between the k-points): 60 s on 4 vCPUs (AMD EPYC)."]}}